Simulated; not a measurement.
{"formula": "C7H8ClCuN3O2", "space_group": "P-1", "property": "effective masses", "method": {"name": "r²SCAN+rVV10 without spin–orbit coupling or phonons, as the bare bands' conductivity masses, averaged over each edge's carriers at 300 K", "program": "The DFT code and BoltzTraP2 26.3.1"}, "notes": ["A carrier's mass is the harmonic mean over directions.", "The distance to the next band is the least at one k-point, among the states within 0.1 eV of the edge.", "The moments are held in their order, which a real crystal may have lost at 300 K. Another order, even of nearly the same energy, can halve or double a heavy mass.", "Values are capped at 50 mₑ. A heavier mass is only rough, and the interpolation's noise can make it far too light.", "The remaining notes are on the crystal's structure and ground state.", "r²SCAN binds monovalent Cu in oxides too weakly against divalent Cu and the metal, by about 0.1 eV for each Cu atom in our test against measurement. So it makes Cu₂O unstable against CuO and Cu, though the real one is stable. r²SCAN binds monovalent Cu in halides too weakly against divalent Cu and the metal, by 0.3 to 0.5 eV for each Cu atom in our tests against measurement. So it makes the real CuCl, CuBr and CuI unstable, and halides with less Cu too stable.", "Without a U, the gap in r²SCAN+rVV10 of a compound with moments on an open d shell can be several times too narrow.", "r²SCAN+rVV10 can choose the wrong magnetic order, or give one to a crystal that really has none."], "caution": "Some of these results are doubtful; see the notes after them.", "structure": {"cell": {"a": 6.737, "b": 8.184, "c": 8.834, "alpha": 68.25, "beta": 73.52, "gamma": 71.2}, "sites": [["Cu", "2i", 0.2231, 0.4542, 0.0801], ["C", "2i", 0.1375, 0.224, 0.4584], ["C", "2i", 0.2259, 0.1103, 0.3417], ["C", "2i", 0.2422, 0.846, 0.8387], ["C", "2i", 0.2561, 0.9962, 0.8675], ["C", "2i", 0.2811, 0.7663, 0.0937], ["C", "2i", 0.2829, 0.3435, 0.437], ["C", "2i", 0.2958, 0.6426, 0.2573], ["O", "2i", 0.2487, 0.1954, 0.1834], ["O", "2i", 0.2738, 0.9432, 0.3958], ["N", "2i", 0.2582, 0.7046, 0.9805], ["N", "2i", 0.2798, 0.9436, 0.0279], ["N", "2i", 0.2759, 0.4844, 0.2787], ["H", "2i", -0.0186, 0.3098, 0.432], ["H", "2i", 0.1147, 0.1338, 0.5848], ["H", "2i", 0.223, 0.8323, 0.7271], ["H", "2i", 0.2536, 0.1335, 0.7896], ["H", "2i", 0.2334, 0.4037, 0.538], ["H", "2i", 0.2833, 0.0294, 0.0888], ["H", "2i", 0.3186, 0.6849, 0.353], ["H", "2i", 0.4476, 0.2624, 0.441], ["Cl", "2i", 0.2001, 0.4407, 0.8319]], "relaxed_in": "r²SCAN+rVV10", "starting_structure": "a measured one from the Crystallography Open Database"}, "values": {"electron_mass_mₑ": "over 50", "electron_masses_by_direction_mₑ": {"along b": 19, "at 14° from the normal to the bc plane": "over 50", "at 3° from the normal to the ab plane": "over 50"}, "electron_density_of_states_mass_mₑ": 15, "effective_density_of_conduction_states_at_300_K_per_cm3": 1.5e+21, "distance_to_the_next_conduction_band_of_its_spin_eV": 0.0, "hole_mass_mₑ": "over 50", "hole_masses_by_direction_mₑ": {"at 16° from [011]": 40, "at 15° from [01−1]": "over 50", "at 11° from a": "over 50"}, "hole_density_of_states_mass_mₑ": 19, "effective_density_of_valence_states_at_300_K_per_cm3": 2e+21, "distance_to_the_next_valence_band_of_its_spin_eV": 0.0}, "ground_state": {"method": "r²SCAN+rVV10", "program": "dft", "energy_above_hull_meV_per_atom": 210, "magnetic_order": "antiferromagnetic"}, "notes_on_the_results": {"notes": ["Electrons: 19.4 mₑ along b, 260 at 14° from the normal to the bc plane and 950 at 3° from the normal to the ab plane, with a harmonic mean of 53. Their density-of-states mass, with all bands and valleys, is 15.5 mₑ. At the edge's own wavevector, the next band of its spin lies 0.04 eV higher. Among the states within 0.1 eV of the edge, that vertical distance falls to zero.", "Holes: 40.3 mₑ at 16° from [011], 68 at 15° from [01−1] and 200 at 11° from a, with a harmonic mean of 68. Their density-of-states mass, with all bands and valleys, is 18.5 mₑ. At the edge's own wavevector, the next band of its spin lies 0.06 eV lower. Among the states within 0.1 eV of the edge, that vertical distance falls to zero.", "The gap of these bands, 1.68 eV, is well under HSE06's, 3.53, but HSE06 can overstate the gaps of such compounds, so either may be the nearer.", "The magnetic cell is twice as large as the crystal's primitive cell. That folds the bands, so the next band can be the same one, brought from another wavevector.", "The interpolation failed our checks on a uniform k-mesh of 72 points, so these masses are from one of 210, with any finer points near the band edges."], "on_the_method": {"known_error": "We have no test on magnets or on crystals of molecules or on bands as narrow as its electrons' and holes', whose masses depend strongly on the functional, and whose real carriers often hop as small polarons."}}, "run_times": {"this_property": ["r²SCAN+rVV10 single point with band energies, 14 runs (88 atoms, 60 k-points, spin-polarised): from 62 s (bands at 1 k-point) to 8.8 min (bands at 160 k-points) on 16 vCPUs, summing to 51 min.", "BoltzTraP2, band interpolation and Boltzmann transport, 2 runs (88 atoms, 16 bands): 4 s (38 irreducible k-points) and 5 s (193 irreducible k-points) on 4 vCPUs (Intel Xeon).", "Together these used 14 vCPU-hours."]}}